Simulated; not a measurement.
{"material": "amorphous Ti₅₀Nb₃₂La₁₈ oxide", "nominal_atomic_percent": {"La": 5.86, "Nb": 10.42, "O": 67.43, "Ti": 16.29}, "how_its_cells_were_made": "The learned potential PET-MAD-S 1.6 cooled 6 melts of about 98 atoms (starting temperature 3200 to 3900 K) at 71 to 260 K/ps, with its pressure corrected to DFT's, to 45% of their starting temperature, and then to 300 K in a few ps. VASP, in r²SCAN+rVV10 without spin, then relaxed each glass's atoms and volume at 0 K. Springs kept the hot anions from pairing. So fast a quench leaves more disorder than a real glass has, and the composition may really crystallise or unmix.", "cell": "Number 3 of 6. One cell's values scatter about the glass's.", "atoms_in_the_cell": {"La": 5, "Nb": 11, "O": 67, "Ti": 16}, "structure": {"method": "A learned potential's quench, last relaxed in r²SCAN+rVV10 by our DFT code.", "cubic_cell_side_angstrom": 10.946, "positions_angstrom": {"La": [[5.35, 0.66, 4.91], [1.67, 2.01, 3.35], [8.46, 7.3, 8.85], [5.5, 7.61, 4.07], [9.03, 6.78, 1.55]], "Nb": [[6.05, 8.35, 0.86], [4.25, 0.68, 10.92], [2.6, 0.6, 7.92], [4.81, 8.74, 7.23], [7.01, 1.7, 1.62], [2.5, 6.66, 1.98], [3.29, 3.82, 5.87], [9.2, 1.28, 5.66], [3.13, 9.78, 2.34], [6.25, 2.09, 8.13], [0.32, 9.11, 3.85]], "O": [[4.47, 9.79, 0.78], [7.9, 5.08, 7.46], [0.54, 9.74, 0.15], [0.8, 8.44, 5.58], [6.56, 6.97, 1.95], [2.95, 10.91, 9.72], [9.79, 2.43, 7.3], [7.61, 2.74, 9.13], [2.3, 7.56, 0.12], [7.89, 5.66, 10.31], [6.23, 9.34, 5.7], [3.33, 5.18, 9.56], [4.6, 5.14, 5.5], [2.33, 6.32, 3.83], [4.08, 10.56, 6.97], [5.5, 3.51, 7.17], [9.52, 4.46, 0.98], [8.41, 0.26, 1.74], [10.05, 5.15, 5.4], [2.21, 4.69, 7.2], [0.75, 5.91, 1.94], [10.07, 10.2, 4.88], [8.86, 8.25, 6.48], [10.28, 7.22, 10.53], [5.66, 6.77, 7.74], [0.9, 1.31, 8.91], [8.34, 2.6, 2.78], [6.95, 0.84, 6.9], [5.66, 1.62, 2.78], [5.11, 7.32, 10.54], [4.87, 1.27, 8.97], [9.89, 9.37, 2.34], [6.15, 0.71, 0.17], [1.62, 8.49, 2.43], [10.67, 8.79, 8.45], [8.32, 3.05, 5.43], [4.01, 2.58, 0.08], [10.88, 1.53, 1.3], [6.96, 3.34, 0.69], [1.81, 4.07, 4.74], [9.42, 0.22, 10.14], [2.94, 2.23, 7.2], [1.27, 10.66, 6.93], [1.61, 6.97, 8.79], [10.47, 5.12, 8.18], [1.18, 4.16, 10.28], [1.83, 3.33, 1.48], [1.52, 10.58, 3.55], [8.15, 8.12, 3.84], [6.54, 9.57, 2.57], [10.5, 7.11, 3.84], [9.92, 2.89, 10.13], [4.0, 7.89, 5.91], [7.69, 8.48, 0.05], [3.67, 8.51, 8.67], [7.83, 0.3, 4.55], [3.02, 0.63, 1.6], [3.7, 2.31, 4.76], [3.62, 5.3, 1.31], [9.36, 10.88, 7.18], [7.03, 6.33, 5.42], [6.85, 9.18, 8.18], [10.58, 1.82, 4.7], [4.05, 7.91, 2.23], [4.1, 9.95, 3.84], [10.83, 3.89, 3.11], [8.43, 5.44, 3.47]], "Ti": [[9.09, 3.78, 3.82], [3.49, 7.02, 9.76], [10.13, 1.46, 8.96], [0.66, 5.47, 3.86], [7.68, 9.75, 6.77], [10.16, 10.85, 0.8], [6.1, 5.4, 6.73], [8.28, 3.97, 10.56], [8.19, 9.97, 3.17], [8.76, 6.8, 4.87], [2.97, 4.03, 0.16], [1.36, 5.2, 8.67], [9.44, 4.28, 6.95], [0.65, 8.25, 10.02], [0.06, 3.38, 0.75], [10.81, 9.48, 6.76]]}}, "density": {"method": "The volume that VASP's r²SCAN+rVV10 gave after the learned potential's quench.", "known_error": "It was 4% from the measured density (root mean square) in 45 oxide glasses and dense films.", "g_per_cm3": 4.5}, "thermal_conductivity": {"method": "Calculated by the harmonic theory of Allen and Feldman, in r²SCAN+rVV10 without spin, by our plane-wave PAW DFT code. That relaxed the cell's atoms again at its volume, to 0.003 eV/Å, and found its force constants by perturbation theory, at 500 eV and Γ. They were interpolated to 4×4×4 wavevectors, with the long-ranged forces of the Born charges. A mode's diffusivity sums its couplings to the others by the heat flux, and we gave that sum's delta function a Gaussian's standard deviation of 1.1 meV, which is four spacings of the lower half of the modes. The modes have Bose–Einstein statistics, and the structure is frozen at every temperature. Anharmonicity, the long free paths of sound waves, any electrons' heat and a film's interfaces are left out.", "known_error": "It usually reads low, and it failed its check on films. For about 55 bulk oxide glasses at room temperature, it gave a median 0.8 of the measured value, and 0.65 to 1.1 for eight in ten. About a quarter of those were measured as diffusivities, which we multiplied by our own heat capacities. For 19 oxide and nitride films the median was 0.8 too, but that range was 0.5 to 1.6, and it predicted the changes between one laboratory's films no better than assuming none. In–Zn and In–Ga–Zn oxides read 0.45 to 0.75, and no oxide of Hf or Zr could be checked. Other temperatures are nearly unchecked, and the cold values can be much lower still, as Si₃N₄'s was at 100 K.", "cautions": ["Some of these results are doubtful; see the notes after them."], "at_300_k_w_per_m_k": 0.883, "along_x_y_and_z_at_300_k_w_per_m_k": [0.855, 0.914, 0.881], "by_temperature_w_per_m_k": {"100 K": 0.443, "150 K": 0.613, "200 K": 0.734, "250 K": 0.821, "300 K": 0.883, "400 K": 0.963, "500 K": 1.01, "600 K": 1.04}, "notes_on_the_results": {"cautions": ["In this cell, some interpolated modes away from Γ are imaginary, and are left out."]}}, "dielectric_response": {"method": "Perturbation theory in r²SCAN+rVV10 by our DFT code, on a shifted 2×2×2 mesh, with the ions' part from the harmonic modes at Γ. One soft mode can dominate that part in a cell.", "known_error": "These weren't themselves checked against measurements. In 356 oxide cells both constants were a median 2% above those of a method in VASP, whose static constant erred by about 25% against measured oxides. That one was 1.6 to 1.8 times too high for five of nine films with much La or Zr, and only 0.4 to 0.6 of the four highest measured constants, those of Nb₂O₅, SrTa₂O₆, LaLuO₃ and a bismuth borate.", "electronic_dielectric_constant": 4.76, "static_dielectric_constant": 32.7, "mean_born_charges_e": {"La": 4.52, "Nb": 6.08, "O": -2.52, "Ti": 4.95}}, "notes_on_the_results": {"remarks": ["1 of the 6 melts showed Bragg peaks at first, and ended amorphous only when cooled again, faster."]}, "run_times": ["r²SCAN+rVV10 relaxation, perturbation theory with a field and Allen–Feldman sums in our DFT code (99 atoms): 519 s on 16 vCPUs (AMD EPYC)."]}